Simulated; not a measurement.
{"formula": "CaRh4B", "space_group": "P6/mmm", "property": "optical response and colour of a metal", "method": {"name": "r²SCAN", "program": "dft", "known_error": "In our tests on 21 metals, its reflectance near 633 nm missed the measured one by 4 percentage points in the median, but by 19 to 28 in copper, TiN and AuAl₂, and in an earlier test by 38 in VN."}, "notes": ["The spectrum is that of independent particles, without local fields or spin–orbit coupling. The free electrons' damping isn't calculated, but taken as 0.1 eV. The transitions between bands are smeared by 0.1 eV, and their lifetimes, which would smooth peaks and dips, are left out.", "A reflectance is a flat surface's at normal incidence, and the colour is that of its mirror reflection in daylight. They and ε are means over polarisations. The film is free-standing and has that mean ε, and the sunlight is AM1.5G. The sphere is far smaller than the wavelength, and a value for a range is a mean over photon energy.", "The lowest plasmon is taken as the first energy at which ε₁ rises through zero with an ε₂ under 2, or under 5 if that zero is sharp."], "values": {"unscreened_plasma_energy_of_free_electrons_eV": 4.12, "least_unscreened_plasma_energy_over_polarisations_eV": 3.93, "polarisation_of_plasmon_and_onset": "along c", "lowest_plasmon_eV": null, "interband_onset_eV": null, "reflectance_percent": {"450 nm": 61, "550 nm": 59, "633 nm": 64, "650 nm": 64}, "permittivity_at_633_nm": {"ε1": -9.9, "ε2": 23}, "interband_ε2": {"0.5 eV": 85, "0.75 eV": 60, "1 eV": 49, "1.25 eV": 36, "1.5 eV": 29, "2 eV": 21, "3 eV": 12, "5 eV": 5.4}, "plasmonic_quality_−ε1/ε2_at_633_nm": 0.43, "colour_CIELAB": {"L*": 82, "a*": 2, "b*": 0, "C*": 2}, "sunlight_absorbed_by_an_opaque_piece_percent": 34, "daylight_through_a_10_nm_film_percent": 20, "width_of_hyperbolic_range_eV": 0.0, "absorption_of_a_small_sphere_in_water_um2_per_um3": {"400 to 700 nm": 14, "700 to 1350 nm": 4.4}, "mean_interband_ε2_from_800_to_2500_nm": 48}, "structure": {"cell": {"a": 5.392, "c": 7.204}, "sites": [["Ca", "1a", 0, 0, 0], ["Ca", "1b", 0, 0, 0.5], ["Rh", "2c", "1/3", "2/3", 0], ["Rh", "6i", 0.5, 0, 0.299], ["B", "2d", "1/3", "2/3", 0.5]], "relaxed_in": "r²SCAN", "starting_structure": "a calculated one from the Alexandria database"}, "ground_state": {"method": "r²SCAN", "program": "dft", "energy_above_hull_meV_per_atom": 78, "magnetic_order": "none"}, "notes_on_the_results": {"notes": ["The free electrons' plasma energy is 4.12 eV (3.9 across c and 4.5 along c). The plasmon is given for light polarised along c, where the crystal conducts best. That polarisation's ε₁ first rises through zero at 6.97 eV, but with an ε₂ of 2.8 that is too damped to count as a plasmon. With such a loss a zero counts only if its width is under a fifth of its energy, and this one's width is 3.26 eV. That polarisation has no plasmon up to 24 eV.", "For light polarised along c, the ε₂ of the transitions between bands is already over 1 at 0.3 eV, the lowest energy that is looked at, so no onset is given.", "At 633 nm, by axis, ε is −5.0 + 22i across c and −20 + 26i along c. Depending on the polarisation, it reflects 60% across c and 74% along c, a contrast of 14 points.", "The absorption of a small sphere of it in water has no strong, clear peak between 0.5 and 5 eV, but rises to 96 μm² per μm³ by 5 eV. The sphere's plasmon needs ε₁ near −3.5 and a small ε₂.", "From 6.98 eV to 7.56 eV, ε₁ is negative for one polarisation and positive for another. But to count as hyperbolic it has to be larger in size than ε₂ in both, and no such range is 0.05 eV wide. Within that stretch it comes nearest at 7.40 eV, where ε is −1.2 + 2.9i across c and 0.38 + 3.5i along c."]}, "run_times": {"this_property": ["r²SCAN single point with independent-particle optics (12 atoms, 384 k-points, 190 bands, k·p interpolation between the k-points): 97 s on 4 vCPUs (AMD EPYC)."]}}